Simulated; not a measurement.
{"formula": "Tl2Cu2SnS4", "space_group": "Ibam", "property": "relaxed structure and ground state", "method": {"name": "r²SCAN+rVV10", "program": "dft", "spin_orbit_shift_from": {"band gap": "r²SCAN+rVV10+SOC", "formation energy": "r²SCAN+rVV10+SOC"}, "in_general": "The crystal is relaxed with density functional theory in a plane-wave PAW code, using r²SCAN+rVV10, with spin. That is r²SCAN, a meta-GGA functional, with the nonlocal rVV10 term for dispersion forces. DFT starts from a learned potential's guess (PET-MAD or PET-OMat) where that lies near the starting structure, and from the starting structure too where the guess goes far. A few collinear magnetic orders are tried wherever a moment survives, and the relaxation keeps the starting symmetry unless such an order lowers it. All this is at 0 K, for perfectly ordered crystals, without zero-point energy, spin–orbit coupling or a Hubbard U."}, "structure": {"cell": {"a": 5.266, "b": 11.35, "c": 13.476}, "sites": [["Tl", "8j", 0.2368, 0.3783, 0], ["Cu", "8g", 0, 0.2748, 0.25], ["Sn", "4a", 0, 0, 0.25], ["S", "16k", 0.2352, 0.1305, 0.1429]], "relaxed_in": "r²SCAN+rVV10", "starting_structure": "a measured one from the Crystallography Open Database", "before_relaxation": {"space_group": "Ibam", "cell": {"a": 5.379, "b": 11.268, "c": 13.413}, "sites": [["Tl", "8j", 0.2345, 0.3784, 0], ["Cu", "8g", 0, 0.2809, 0.25], ["Sn", "4a", 0, 0, 0.25], ["S", "16k", 0.2309, 0.1283, 0.1415]]}}, "values": {"volume_Å3_per_atom": 22.37, "density_g_per_cm3": 6.46, "formation_energy_eV_per_atom": -0.413, "cohesive_energy_eV_per_atom": 3.61, "band_gap_eV": 0.37, "least_direct_gap_eV": 0.81, "formation_energy_with_spin_orbit_eV_per_atom": -0.377, "band_gap_with_spin_orbit_eV": 0.26, "magnetic_order": "none"}, "measured": ["Measured at 175 K: a = 5.379 Å, b = 11.268 Å and c = 13.413 Å (McGuire et al., Chemistry of Materials, 2005; COD 4000522). The relaxed volume is 0.9% smaller. In the measured cell, the relaxed fractional coordinates put every atom within 0.07 Å of its measured place."], "notes_on_the_results": {"notes": ["Relaxed Tl₂Cu₂SnS₄: space group Ibam, 18 atoms in the primitive cell, 22.37 Å³ per atom, 6.46 g/cm³", "Neighbours: Tl has 8 S at 3.26 to 3.45 Å and 1 Tl at 3.72 Å [TlS₈ cube]. Cu has 4 S (2 at 2.28 and 2 at 2.51 Å) and 2 Cu at 2.69 Å [CuS₄ tetrahedron, uneven bonds, angles 99 to 124°]. Sn has 4 S at 2.41 Å [SnS₄ tetrahedron, angles 104 to 118°]. S has 2 Cu at 2.28 and 2.51 Å, 1 Sn at 2.41 Å and 4 Tl at 3.26 to 3.45 Å. The shortest Cu–Sn distance is 3.12 Å, Tl–Cu 3.78 Å and Tl–Sn 3.90 Å.", "Formation energy: −0.413 eV per atom, from hcp Tl (space group P6_3/mmc), fcc Cu (space group Fm-3m), grey Sn (space group Fd-3m) and orthorhombic S₈ (space group Fddd).", "Magnetism: no moments survive from a start with parallel spins.", "Band gap (r²SCAN+rVV10): 0.37 eV, indirect, from a point near k = (0.36, 0, 0) to Γ. The least direct gap is 0.81 eV, at Γ. Here k is in the reciprocal axes of the conventional cell.", "Band gap in r²SCAN+rVV10, with spin–orbit coupling: 0.26 eV, against 0.37 eV without it. With it the least direct gap is 0.70 eV.", "In r²SCAN+rVV10 the coupling raises the formation energy by 0.036 eV per atom, to −0.377."]}, "run_times": {"this_calculation": ["r²SCAN+rVV10 single point, 3 runs (18 atoms): from 17 s (45 k-points, light settings) to 28 s (24 k-points, spin-polarised) on 4 vCPUs (Intel Xeon), summing to 62 s.", "r²SCAN+rVV10 single point, 2 runs (18 atoms): 5 s (45 k-points, spin-polarised, light settings) and 14 s (192 k-points) on 16 vCPUs.", "r²SCAN+rVV10 relaxation, 2 runs (18 atoms): 9 s (135 k-points, 2 steps) and 14 s (72 k-points, 7 steps) on 16 vCPUs (AMD EPYC).", "r²SCAN+rVV10 single point with band energies, 2 runs (18 atoms, 72 k-points): 8 s (bands at 16 k-points) and 10 s (bands at 74 k-points) on 16 vCPUs (AMD EPYC).", "r²SCAN+rVV10+SOC single point with band energies, 2 runs (18 atoms, 45 k-points): 17 s (with a search for the band edges over many further k-points) and 21 s (bands at 11 k-points) on 16 vCPUs (AMD EPYC).", "Together these used 30 vCPU-minutes."]}}